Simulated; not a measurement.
{"formula": "In3GaSb4", "space_group": "P-43m", "property": "band gap", "method": {"name": "HSE06, without phonons or spin–orbit coupling, but for the values that name the coupling", "program": "dft"}, "notes": ["The change that spin–orbit coupling makes to the gap is from HSE06 made self-consistent with it.", "The gap with the coupling is the one to compare with measurement.", "In our tests on 16 gaps under 4 eV, HSE06 with the coupling was 0.2 eV narrower than measured on average, and it can be 1 eV narrower in an ionic crystal."], "caution": "Some of these results are doubtful; see the notes after them.", "structure": {"cell": {"a": 6.418}, "sites": [["In", "3c", 0, 0.5, 0.5], ["Ga", "1a", 0, 0, 0], ["Sb", "4e", 0.2409, 0.2409, 0.2409]], "relaxed_in": "r²SCAN+rVV10", "starting_structure": "an ordered model of a disordered alloy, made by putting other elements into a structure from the Materials Project or the Crystallography Open Database and relaxing it with the learned potential PET-OMat"}, "values": {"band_gap_eV": 0.4, "gap_type": "direct", "valence_top_at": "Γ", "conduction_bottom_at": "Γ", "least_direct_gap_eV": 0.4, "band_gap_with_spin_orbit_eV": 0.15, "least_direct_gap_with_spin_orbit_eV": 0.15}, "ground_state": {"method": "r²SCAN+rVV10", "program": "dft", "energy_above_hull_meV_per_atom": 12, "band_gap_eV": 0.11, "band_gap_with_spin_orbit_eV": 0.0, "magnetic_order": "none"}, "notes_on_the_results": {"notes": ["In so narrow a gap the coupling may have inverted the bands, which this calculation doesn't check.", "The remaining notes are on the crystal's structure and ground state.", "Another structure of this formula, one from Alexandria in space group I-42m, lies 7 meV per atom below the crystal."], "on_the_method": {"known_error": "In our tests on 27 semiconductors to which it gave under 1 eV, HSE06 missed the measured gap by 0.2 eV on average."}}, "run_times": {"this_property": ["HSE06 single point with band energies, 2 runs (8 atoms, 54 k-points): 28 s (bands at 1 k-point) and 35 s (bands at 2 k-points) on 16 vCPUs (AMD EPYC).", "HSE06+SOC single point (8 atoms, 54 k-points): 82 s on 16 vCPUs (AMD EPYC).", "HSE06+SOC single point with band energies, 3 runs (8 atoms, 54 k-points, bands at 2 k-points): 2.0 to 3.2 min each on 32 vCPUs (AMD EPYC), summing to 7.3 min.", "Together these used 4.6 vCPU-hours."]}}